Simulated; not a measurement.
{"material": "amorphous SiO₂/largely crystalline HfO₂ with an oxide layer of 75% Ge and 25% Be", "family": "dipole layers between amorphous silica and largely crystalline hafnia", "design": {"dopant": "Ge", "codopant": "Be", "share": 25}, "added_cations_1e14_per_cm2": {"Be": 1.81, "Ge": 5.44}, "method": "Learned potentials made this structure. NEP89 quenched the two films, and PET-MAD relaxed them, and then, with every mass set to 25 u, melted the middle of the stack at 5000 K, held it at 3200 K for 4.5 ps, cooled it to 1400 K in 9 ps and then to 100 K, and relaxed it. r²SCAN at 500 eV (PAW, Γ point, dipole correction) then relaxed it for up to 12 steps, towards 0.12 eV/Å. Atoms tagged 0 stayed where the potentials put them, and those tagged 2 moved as one body. The undoped stacks' and crystalline oxides' values were calculated beforehand in the DFT code, with the same PAW files. A threshold shift is the vacuum step of a blank, which is the same stack with a layer of HfO₂, less this stack's.", "check_against_measurements": "This method missed its check: for six elements, differences between mean shifts were 0.32 V off, where 0.25 was allowed and predicting no change gives 0.44. That supports a large change's direction, and not its size. The other quantities are unchecked. No measured shift was compared for Be. No measured shift was compared for Ge.", "limits": "There is no silicon channel, gate metal or fixed charge, and the layer was put at the interface by hand. The potentials have no explicit long-range electrostatics. PET-MAD's energies favour large dipoles more than r²SCAN's do, so it probably exaggerates differences between layers. The slab's free faces can set its gap. The melt's height is fixed by an assumed volume for each oxide, which the added thickness mostly repeats.", "note": "This is one small glass. Its step scatters from glass to glass by 0.6 to 1.2 V, depending on the layer, so only the mean of many is a prediction. A state's shares are as the DFT code divides it among the atoms, and another division would give other shares.", "zero_of_the_shifts": "The blank only adds HfO₂ to HfO₂, which should shift nothing, yet its vacuum step lies 0.26 ± 0.05 V from that of the stack with no layer, for an unknown cause. So the zero of these shifts is unsure by about that much, and those from the blank were mostly more negative than the measured ones. This layer's mean shift is negative from the blank and positive from the stack with no layer, so the calculation doesn't show which way it moves a threshold.", "threshold_shift_of_all_cells_V": {"mean": -0.013, "standard_error": 0.083, "cells": 125, "mean_from_the_stack_with_no_layer": 0.26}, "r2SCAN": {"vacuum_step_hafnia_less_silica_eV": -2.631, "slab_gap_eV": 2.655, "highest_filled_state_shares": {"O": 0.96, "Si": 0.04, "Hf": 0.0, "Ge": 0.0, "Be": 0.0}, "lowest_empty_state_shares": {"O": 0.46, "Si": 0.0, "Hf": 0.52, "Ge": 0.02, "Be": 0.01}, "threshold_shift_V": 0.95, "largest_force_left_eV_per_angstrom": 0.072, "dopants": {"Be": {"effective_coordination_number": 3.29, "oxygen_bond_angstrom": 1.632, "share_of_its_oxygens_on_Si": 0.29, "share_of_its_oxygens_on_Hf": 0.71}, "Ge": {"effective_coordination_number": 4.37, "oxygen_bond_angstrom": 1.792, "share_of_its_oxygens_on_Si": 0.28, "share_of_its_oxygens_on_Hf": 0.64}}, "Si_O_Si_bridges": 43, "oxygens_on_one_Si": 11, "O_O_bonds": 0}, "structure_from_the_learned_potentials": {"cell_angstrom": [10.5, 10.5, 29.0], "elements": "O O Si O O Si O Si Si O O O Si O O O O O O O O O O Si O O O O O Si Si O Si Si O O O O Si O O O O Si Si O Si Si Si O O Si Si O Si O O O Si O O O Si O Si O O Si O O O Si O O Hf O O O Hf O Hf O O O O O O Hf O O Hf O O O O O Hf O Hf O Hf O Hf O Hf Hf O Hf Hf Hf O Hf O O Hf O O Hf O Hf O Hf O O O O O O O O Hf Hf O Hf O O O O Hf O Hf O O O O O O O Ge Be Ge Ge O Ge O O O O O O Ge O O Ge O Be", "tags": "1011100100000111101111000110011001011110001000101000001011010010000110101212212112111221121111211222112222122221212121221122122111121112222112121111111111111111111111", "positions_angstrom": [[6.815, 6.786, 11.142], [4.267, 9.809, 8.882], [1.449, 0.418, 11.449], [10.154, 3.534, 13.705], [0.721, 1.934, 11.845], [1.011, 0.326, 6.834], [6.202, 9.382, 6.961], [7.163, 1.198, 13.185], [4.406, 6.244, 7.303], [1.91, 1.123, 5.733], [3.037, 5.492, 7.694], [6.726, 3.792, 5.273], [10.164, 8.204, 6.722], [1.191, 6.53, 9.966], [7.122, 2.439, 14.231], [9.134, 8.022, 16.094], [9.046, 3.537, 11.373], [7.624, 4.59, 7.692], [2.078, 9.423, 10.648], [5.945, 0.165, 13.518], [2.101, 0.145, 12.993], [2.479, 1.162, 10.281], [8.337, 10.475, 7.952], [10.288, 6.881, 9.263], [7.386, 8.302, 9.0], [2.055, 4.091, 9.485], [8.591, 0.316, 13.458], [5.408, 3.419, 7.555], [9.9, 5.67, 8.257], [3.357, 4.56, 15.195], [9.225, 9.657, 12.377], [10.489, 1.35, 7.54], [3.357, 1.663, 6.26], [1.877, 5.232, 10.632], [8.288, 2.269, 6.62], [0.919, 4.598, 11.762], [3.212, 5.782, 11.425], [3.228, 5.686, 14.094], [7.816, 7.858, 10.484], [9.252, 4.658, 5.77], [2.946, 2.609, 7.54], [0.332, 9.541, 6.108], [4.976, 7.227, 13.003], [2.288, 4.052, 7.869], [7.985, 3.82, 6.301], [8.599, 2.178, 9.256], [7.866, 2.79, 10.568], [4.647, 9.438, 7.34], [2.759, 10.262, 9.448], [0.233, 6.815, 6.086], [1.908, 10.267, 8.058], [6.268, 4.406, 8.544], [8.918, 1.454, 7.858], [4.84, 5.424, 5.937], [0.13, 4.513, 14.877], [10.433, 8.205, 8.336], [2.402, 7.81, 12.951], [6.66, 3.759, 9.987], [7.622, 9.087, 7.615], [9.238, 7.104, 10.443], [4.16, 0.255, 6.487], [5.475, 5.844, 8.512], [10.494, 3.312, 12.117], [4.175, 7.852, 7.093], [10.364, 5.351, 6.725], [8.543, 8.26, 6.562], [1.026, 4.237, 6.868], [3.476, 6.613, 12.799], [4.454, 3.435, 14.747], [4.233, 2.712, 5.343], [7.21, 1.698, 11.628], [5.255, 3.833, 5.958], [0.579, 7.796, 19.962], [6.674, 0.804, 23.666], [1.664, 2.459, 19.616], [6.677, 4.303, 23.676], [1.423, 0.802, 23.667], [0.281, 0.707, 20.078], [2.718, 9.544, 23.298], [1.318, 9.116, 15.4], [1.63, 5.931, 19.656], [9.444, 2.552, 21.907], [8.696, 0.347, 16.638], [3.687, 5.042, 16.67], [5.434, 0.987, 20.032], [9.116, 7.804, 23.719], [6.722, 6.05, 21.715], [1.41, 2.157, 16.371], [5.574, 4.103, 20.08], [6.719, 9.554, 21.709], [4.246, 4.381, 18.484], [2.862, 8.755, 18.026], [5.565, 6.943, 17.486], [8.385, 9.039, 18.908], [6.723, 2.56, 21.713], [0.258, 2.186, 18.06], [9.726, 7.747, 18.008], [1.471, 6.048, 21.715], [2.721, 2.548, 23.3], [6.675, 7.805, 23.668], [6.614, 9.713, 19.639], [0.222, 4.273, 19.895], [7.97, 9.55, 23.293], [4.191, 9.546, 21.907], [0.057, 0.802, 22.193], [7.971, 2.55, 23.297], [3.741, 9.32, 15.089], [7.971, 6.051, 23.3], [2.72, 6.046, 23.302], [0.056, 7.801, 22.194], [3.864, 7.798, 23.725], [4.348, 1.027, 17.917], [3.869, 4.296, 23.727], [8.054, 3.424, 18.962], [5.305, 7.798, 22.197], [2.805, 0.752, 19.52], [4.193, 6.048, 21.914], [9.46, 4.476, 18.157], [1.423, 7.798, 23.67], [0.06, 4.301, 22.197], [2.917, 2.781, 17.89], [1.602, 9.632, 19.539], [9.115, 0.798, 23.718], [9.442, 9.552, 21.901], [2.612, 0.581, 16.75], [3.863, 0.793, 23.72], [1.473, 2.558, 21.713], [5.36, 8.065, 20.047], [1.79, 3.911, 15.2], [2.76, 4.192, 19.87], [7.09, 6.907, 16.189], [5.31, 4.3, 22.201], [5.513, 2.693, 18.124], [9.338, 0.584, 18.44], [7.743, 1.01, 19.533], [4.196, 2.55, 21.913], [1.469, 9.549, 21.711], [9.119, 4.299, 23.72], [5.305, 0.798, 22.195], [3.485, 6.408, 19.024], [9.815, 9.964, 15.274], [1.426, 4.3, 23.675], [8.366, 6.188, 17.803], [9.443, 6.051, 21.911], [0.445, 6.077, 18.029], [5.288, 0.847, 16.167], [0.37, 1.109, 15.186], [10.39, 10.189, 11.468], [5.433, 10.013, 15.092], [9.371, 7.194, 14.294], [6.159, 3.873, 14.484], [6.535, 6.428, 12.815], [10.367, 6.044, 14.621], [2.35, 9.228, 13.922], [7.976, 9.106, 11.519], [0.277, 9.596, 17.975], [6.442, 8.689, 15.535], [6.672, 4.977, 15.726], [6.225, 4.711, 12.938], [5.254, 9.63, 18.146], [6.606, 2.599, 19.685], [7.753, 6.843, 14.04], [10.066, 3.927, 16.304], [4.463, 7.888, 18.472], [9.735, 8.64, 13.576], [2.556, 9.538, 16.426]]}, "structure_after_r2SCAN": {"cell_angstrom": [10.5, 10.5, 29.0], "elements": "O O Si O O Si O Si Si O O O Si O O O O O O O O O O Si O O O O O Si Si O Si Si O O O O Si O O O O Si Si O Si Si Si O O Si Si O Si O O O Si O O O Si O Si O O Si O O O Si O O Hf O O O Hf O Hf O O O O O O Hf O O Hf O O O O O Hf O Hf O Hf O Hf O Hf Hf O Hf Hf Hf O Hf O O Hf O O Hf O Hf O Hf O O O O O O O O Hf Hf O Hf O O O O Hf O Hf O O O O O O O Ge Be Ge Ge O Ge O O O O O O Ge O O Ge O Be", "tags": "1011100100000111101111000110011001011110001000101000001011010010000110101212212112111221121111211222112222122221212121221122122111121112222112121111111111111111111111", "positions_angstrom": [[6.793, 6.706, 11.032], [4.267, 9.809, 8.882], [1.39, 0.426, 11.363], [10.044, 3.485, 13.585], [0.63, 1.939, 11.701], [1.011, 0.326, 6.834], [6.202, 9.382, 6.961], [7.087, 1.186, 13.107], [4.406, 6.244, 7.303], [1.91, 1.123, 5.733], [3.037, 5.492, 7.694], [6.726, 3.792, 5.273], [10.164, 8.204, 6.722], [1.186, 6.526, 9.966], [7.02, 2.401, 14.185], [8.967, 8.008, 15.965], [9.013, 3.631, 11.279], [7.624, 4.59, 7.692], [1.994, 9.43, 10.588], [5.843, 0.169, 13.369], [2.014, 0.179, 12.92], [2.506, 1.16, 10.275], [8.337, 10.475, 7.952], [10.288, 6.881, 9.263], [7.386, 8.302, 9.0], [2.022, 4.067, 9.473], [8.492, 0.277, 13.386], [5.408, 3.419, 7.555], [9.9, 5.67, 8.257], [3.224, 4.553, 15.002], [9.14, 9.648, 12.28], [10.489, 1.35, 7.54], [3.357, 1.663, 6.26], [1.869, 5.217, 10.599], [8.288, 2.269, 6.62], [0.935, 4.588, 11.758], [3.235, 5.758, 11.329], [3.117, 5.729, 13.965], [7.795, 7.818, 10.452], [9.252, 4.658, 5.77], [2.946, 2.609, 7.54], [0.332, 9.541, 6.108], [4.953, 7.189, 12.927], [2.288, 4.052, 7.869], [7.985, 3.82, 6.301], [8.599, 2.178, 9.256], [7.845, 2.816, 10.528], [4.647, 9.438, 7.34], [2.761, 10.265, 9.435], [0.233, 6.815, 6.086], [1.908, 10.267, 8.058], [6.268, 4.406, 8.544], [8.918, 1.454, 7.858], [4.84, 5.424, 5.937], [0.025, 4.524, 14.694], [10.433, 8.205, 8.336], [2.382, 7.837, 12.77], [6.626, 3.76, 9.982], [7.622, 9.087, 7.615], [9.239, 7.11, 10.451], [4.16, 0.255, 6.487], [5.475, 5.844, 8.512], [10.446, 3.325, 12.004], [4.175, 7.852, 7.093], [10.364, 5.351, 6.725], [8.543, 8.26, 6.562], [1.026, 4.237, 6.868], [3.444, 6.629, 12.674], [4.306, 3.415, 14.568], [4.233, 2.712, 5.343], [7.212, 1.714, 11.579], [5.255, 3.833, 5.958], [0.344, 7.824, 19.741], [6.425, 0.827, 23.43], [1.444, 2.476, 19.387], [6.428, 4.326, 23.44], [1.174, 0.824, 23.431], [0.04, 0.726, 19.854], [2.469, 9.567, 23.062], [1.196, 9.083, 15.233], [1.416, 5.945, 19.432], [9.195, 2.574, 21.671], [8.464, 0.35, 16.426], [3.521, 5.042, 16.48], [5.192, 0.992, 19.8], [8.866, 7.826, 23.483], [6.473, 6.073, 21.479], [1.228, 2.166, 16.159], [5.366, 4.126, 19.864], [6.47, 9.576, 21.473], [4.031, 4.4, 18.282], [2.639, 8.76, 17.825], [5.368, 6.953, 17.276], [8.168, 9.081, 18.727], [6.474, 2.583, 21.477], [0.049, 2.201, 17.84], [9.504, 7.758, 17.873], [1.222, 6.07, 21.479], [2.472, 2.57, 23.064], [6.426, 7.828, 23.432], [6.382, 9.731, 19.409], [-0.011, 4.294, 19.684], [7.721, 9.573, 23.057], [3.942, 9.569, 21.671], [-0.192, 0.824, 21.957], [7.722, 2.572, 23.061], [3.624, 9.307, 14.953], [7.722, 6.073, 23.064], [2.47, 6.068, 23.066], [-0.193, 7.823, 21.958], [3.615, 7.82, 23.489], [4.149, 1.046, 17.695], [3.62, 4.319, 23.491], [7.849, 3.431, 18.734], [5.056, 7.821, 21.961], [2.568, 0.77, 19.31], [3.944, 6.071, 21.678], [9.262, 4.492, 17.947], [1.173, 7.82, 23.434], [-0.19, 4.324, 21.961], [2.715, 2.797, 17.692], [1.368, 9.664, 19.301], [8.866, 0.821, 23.482], [9.193, 9.574, 21.665], [2.425, 0.583, 16.56], [3.614, 0.815, 23.484], [1.224, 2.58, 21.477], [5.118, 8.08, 19.832], [1.666, 3.908, 14.996], [2.528, 4.216, 19.661], [6.93, 6.901, 16.014], [5.061, 4.323, 21.965], [5.306, 2.719, 17.904], [9.1, 0.629, 18.207], [7.492, 1.032, 19.299], [3.946, 2.573, 21.677], [1.22, 9.571, 21.475], [8.87, 4.322, 23.484], [5.056, 0.821, 21.959], [3.266, 6.426, 18.808], [9.664, 9.912, 15.155], [1.177, 4.323, 23.439], [8.158, 6.202, 17.66], [9.194, 6.073, 21.675], [0.233, 6.088, 17.828], [5.125, 0.856, 15.985], [0.185, 1.076, 15.051], [10.311, 10.201, 11.399], [5.306, 10.008, 14.926], [9.257, 7.152, 14.081], [6.024, 3.823, 14.354], [6.47, 6.338, 12.682], [10.283, 6.052, 14.421], [2.248, 9.217, 13.778], [7.875, 9.08, 11.473], [0.047, 9.63, 17.732], [6.331, 8.699, 15.365], [6.496, 4.973, 15.573], [6.154, 4.629, 12.799], [5.028, 9.631, 17.923], [6.39, 2.622, 19.445], [7.671, 6.79, 13.902], [9.95, 3.962, 16.122], [4.251, 7.892, 18.243], [9.641, 8.603, 13.452], [2.39, 9.528, 16.26]]}, "run_times": ["melt and quench of 2 cells with the learned potential PET-MAD, 64 runs (166 atoms): 2,776 to 7,722 s each on 4 vCPUs (AMD EPYC, Intel Xeon).", "r²SCAN relaxation, 128 runs (166 atoms): 108 to 814 s each on 16 vCPUs (AMD EPYC, Intel Xeon).", "HSE06 single point, 4 runs (166 atoms): 473 to 689 s each on 16 vCPUs (AMD EPYC)."]}